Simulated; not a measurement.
{"formula": "Ra2CuAmO6", "space_group": "I4/mmm", "property": "magnetic ground state among collinear orders", "method": {"name": "r²SCAN", "program": "dft", "known_error": "On compounds of Ce, Yb and the actinides in our tests, it told rightly whether a magnet has a net moment or is an antiferromagnet in 29 of 41, and gave moments to 30 of 43 that have no magnetic order."}, "notes": ["The moments are spins alone, and a site's is that within a sphere whose radius is about 0.4 of its atom's shortest bond.", "A label such as O1 counts that element's sites, in the structure's order.", "The values with spin–orbit coupling rest on a further run, with no atom moved and the spins started along c. All the others leave it out.", "Nearly all the compounds of Am and Ra from which the hull is built are copies of like elements' compounds, so a missing competing phase is likelier than usual.", "A partly filled 5f shell has several states in r²SCAN, and a calculation can end in one that is up to 0.1 eV per atom above the lowest, with another gap and another ranking of the magnetic orders. In our tests against measurement, r²SCAN bound trivalent americium too weakly, by about 0.8 eV for each Am atom, and tetravalent by 0.4. So it can make americium divalent where it really isn't.", "The moments on americium are the spins alone, without the orbital moment. In trivalent americium, the usual kind, the orbital moment cancels the spin, so americium may really have no moment.", "r²SCAN puts the filled 5f levels of americium too high and the empty ones too low, so the real gap may be much wider than r²SCAN's, as it was by 1.5 to 2 eV in our tests of three dioxides."], "caution": "Some of these results are doubtful; see the notes after them.", "values": {"magnetic_order": "antiferromagnetic", "kind_of_order_is_decided_in_this_method": true, "net_moment_μB_per_formula_unit": 0.0, "site_moments_μB": {"Cu": [0.52, -0.52], "Am": [3.36, -3.36], "O1": [0.15, -0.15], "O2": [0.08, -0.08, 0.03, -0.03]}, "with_spin_orbit": {"sizes_of_spin_moments_μB": {"Cu": 0.52, "Am": 3.14}}, "without_it_on_the_same_k_points": {"sizes_of_spin_moments_μB": {"Cu": 0.52, "Am": 3.36}}, "list_of_orders_from_another_structure_or_filling": [{"order": "the ground state's order (spins opposed in none of the Am–Cu pairs at 4.12 Å and all at 4.54 Å)", "energy_meV_per_magnetic_atom": -9.0}, {"order": "parallel spins", "energy_meV_per_magnetic_atom": 0}, {"order": "spins opposed in all of the Am–Cu pairs at 4.12 Å and all at 4.54 Å", "energy_meV_per_magnetic_atom": 47}, {"order": "spins opposed in all of the Am–Cu pairs at 4.12 Å and none at 4.54 Å", "energy_meV_per_magnetic_atom": 54}]}, "structure": {"cell": {"a": 5.789, "c": 9.08}, "sites": [["Ra", "4d", 0, 0.5, 0.25], ["Cu", "2a", 0, 0, 0], ["Am", "2b", 0, 0, 0.5], ["O", "4e", 0, 0, 0.2829], ["O", "8h", 0.2381, 0.2381, 0]], "relaxed_in": "r²SCAN", "starting_structure": "a guess, made by putting other elements into another crystal's structure, with its cell estimated from like compounds, by learned potentials and a fit to DFT's volumes"}, "ground_state": {"method": "r²SCAN", "program": "dft", "energy_above_hull_meV_per_atom": 0}, "notes_on_the_results": {"notes": ["By their coarse meshes of k-points, the list's energies can be several meV off.", "The runs in the list of orders had another structure, spin state or filling of the orbitals than the ground state, so their energies don't measure the coupling of its spins.", "Spins are parallel out to 4.09 Å, and opposed in all of the Am–Cu pairs at 4.54 Å and in none of the Am–Am pairs at 5.79 Å. The spins form alternating (001) layers, 4.5 Å apart. The pairs that O bridges at over 140° are Am–O–Cu at 4.09 Å (180°), all parallel; and Am–O–Cu at 4.54 Å (180°), all opposed.", "This is the lowest state found from 18 collinear starts. The list's distances and energies, per Cu or Am atom, are from rougher runs with fewer k-points, on one structure close to the final one. With the two compared states relaxed and with the full k-points, this state lies 8.9 meV per Cu or Am atom below parallel spins.", "Parallel spins gain 45 meV per Cu or Am atom on leaving the crystal's symmetry, under which the electrons share a degenerate level's orbitals equally. That comes from filling some of those orbitals rather than others, together with the distortion, and mostly from the filling if the atoms hardly move. The comparison of the orders allows for it.", "A distortion to a lower symmetry strains the crystal by up to 0.5% and shifts atoms by up to 0.03 Å, which is averaged out in the structure that is given. Before that averaging, Am has 6 O (2 at 1.97, 2 at 2.11 and 2 at 2.18 Å); Cu has 6 O (2 at 1.93, 2 at 1.97 and 2 at 2.57 Å)."]}}